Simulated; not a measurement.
{"formula": "Mn2Te2Se", "space_group": "R-3m", "property": "optical response and colour of a metal", "method": {"name": "r²SCAN+rVV10", "program": "dft", "known_error": "In our tests on 21 metals, its reflectance near 633 nm missed the measured one by 4 percentage points in the median, but by 19 to 28 in copper, TiN and AuAl₂, and in an earlier test by 38 in VN."}, "notes": ["The spectrum is that of independent particles, without local fields or spin–orbit coupling. The free electrons' damping isn't calculated, but taken as 0.1 eV. The transitions between bands are smeared by 0.1 eV, and their lifetimes, which would smooth peaks and dips, are left out.", "A reflectance is a flat surface's at normal incidence, and the colour is that of its mirror reflection in daylight. They and ε are means over polarisations. The film is free-standing and has that mean ε, and the sunlight is AM1.5G. The sphere is far smaller than the wavelength, and a value for a range is a mean over photon energy.", "These are the figures of the magnetic order that is given, and can change much with that order. The plasma energy and colour can be far off if the moments are false. Local fields would change ε most for light polarised perpendicular to its layers.", "The lowest plasmon is taken as the first energy at which ε₁ rises through zero with an ε₂ under 2, or under 5 if that zero is sharp. The strongest peak of energy loss can lie far higher. Over 8 eV ε₁ often grazes zero, so the plasmon can be many eV wide, and another zero could have counted. Its energy hasn't been tested against measurement.", "The remaining notes are on the crystal's structure and ground state.", "Without a U, r²SCAN+rVV10 can turn an insulating sulfide or selenide with moments into a metal, as r²SCAN did GaV₄S₈ in our tests, though most such metals had no gap in HSE06 either.", "r²SCAN+rVV10 can give a metal moments that are too large, or that the real one lacks, and can choose the wrong order.", "r²SCAN's large moments on Mn made several metals' volumes over 5% too large in our tests."], "caution": "The crystal's structure or ground state is in some doubt; see the notes after the results.", "structure": {"cell": {"a": 3.803, "c": 29.04}, "sites": [["Mn", "6c", 0, 0, 0.3881], ["Te", "6c", 0, 0, 0.2237], ["Se", "3a", 0, 0, 0]], "relaxed_in": "r²SCAN+rVV10", "starting_structure": "a calculated one from the Alexandria database"}, "values": {"unscreened_plasma_energy_of_free_electrons_eV": 3.35, "least_unscreened_plasma_energy_over_polarisations_eV": 2.61, "polarisation_of_plasmon_and_onset": "across c", "lowest_plasmon_eV": 17.32, "interband_onset_eV": null, "reflectance_percent": {"450 nm": 31, "550 nm": 37, "633 nm": 43, "650 nm": 44}, "permittivity_at_633_nm": {"ε1": -0.45, "ε2": 10}, "interband_ε2": {"0.5 eV": 34, "0.75 eV": 32, "1 eV": 20, "1.25 eV": 21, "1.5 eV": 16, "2 eV": 9.9, "3 eV": 7.5, "5 eV": 6.7}, "plasmonic_quality_−ε1/ε2_at_633_nm": 0.04, "colour_CIELAB": {"L*": 68, "a*": 3, "b*": 9, "C*": 9}, "sunlight_absorbed_by_an_opaque_piece_percent": 52, "daylight_through_a_10_nm_film_percent": 45, "width_of_hyperbolic_range_eV": 0.0, "absorption_of_a_small_sphere_in_water_um2_per_um3": {"400 to 700 nm": 22, "700 to 1350 nm": 8.6}, "mean_interband_ε2_from_800_to_2500_nm": 24}, "ground_state": {"method": "r²SCAN+rVV10", "program": "dft", "energy_above_hull_meV_per_atom": 63, "magnetic_order": "ferromagnetic"}, "notes_on_the_results": {"notes": ["The free electrons' plasma energy is 3.35 eV (3.7 across c and 2.6 along c). The plasmon is given for light polarised across c, where the crystal conducts best. That polarisation's ε₁ first rises through zero at 1.02 eV, but with an ε₂ of 20 that is too damped to count as a plasmon. The lowest zero that is sharp, or has little loss, is the plasmon at 17.32 eV.", "Up to 8 eV, the mean ε₂ of the transitions between bands has local peaks of 36 at 0.6 eV and 8.7 at 4.6 eV. For light polarised across c, the ε₂ of the transitions between bands is already over 1 at 0.3 eV, the lowest energy that is looked at, so no onset is given. A clear window, in which it stays under 1 just above the plasmon, is looked for only where the plasmon lies under 5 eV.", "At 633 nm, by axis, ε is −0.96 + 11i across c and 0.57 + 8.8i along c. Depending on the polarisation, it reflects 46% across c and 39% along c, a contrast of 7 points.", "The absorption of a small sphere of it in water has no strong, clear peak between 0.5 and 5 eV, but rises to 64 μm² per μm³ by 5 eV. The sphere's plasmon needs ε₁ near −3.5 and a small ε₂.", "From 5.27 eV to 5.77 eV, ε₁ is negative for one polarisation and positive for another, and that is the widest of several such stretches. But to count as hyperbolic it has to be larger in size than ε₂ in both, and no such range is 0.05 eV wide. Within that stretch it comes nearest at 5.66 eV, where ε is −0.65 + 5.8i across c and 0.69 + 6.0i along c.", "The remaining notes are on the crystal's structure and ground state.", "The Mn ions lie on a symmetry axis and, by a rough count from the net moment, may have their d level partly filled, and no run started from a Jahn–Teller distortion that alternates from ion to ion. So r²SCAN+rVV10 could have missed a gap that needs such a distortion, or an order of the orbitals or charges."]}, "run_times": {"this_property": ["r²SCAN+rVV10 single point with independent-particle optics (5 atoms, 784 k-points, 90 bands, k·p interpolation between the k-points, spin-polarised): 2.1 min on 4 vCPUs (AMD EPYC)."]}}